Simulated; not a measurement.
{"material": "amorphous Si₆₀Ca₃₃Al₇ oxynitride with 8% N", "family": "silicate glasses and oxynitrides", "design": {"base": "Si", "second": "Al", "second_percent": 7, "third": "Ca", "third_percent": 33, "fourth": null, "fourth_percent": 0, "nitrogen": 8}, "nominal_atomic_percent": {"Al": 2.72, "Ca": 12.83, "N": 4.89, "O": 56.23, "Si": 23.33}, "method": "One cell of this glass, which learned potentials quenched from the melt and DFT then relaxed. One cell's values scatter about the glass's. Springs kept the hot anions from pairing. So fast a quench leaves more disorder than a real glass has, and the composition may really crystallise or unmix. VASP then calculated the cells in r²SCAN+rVV10 at one k-point, without spin. A cell counts as relaxed if no force is over 0.15 eV/Å. A learned potential proposes how the ions follow a strain or a field, and directions in which it slides are pinned. That can leave one cell's modulus a fifth too high. The moduli are Voigt's averages, an upper bound. Neighbours are counted within 1.32 times the cation's usual distance to its three nearest anions, and their means are over the cations. The mean bond length averages each kind of bond's median. The formation energy is from the elements' crystals and molecules, whose runs had their own cutoff and k-meshes, with no correction. The electrons' responses are plain r²SCAN's. The spectrum is of independent electrons on a finer mesh, with the empty bands raised by HSE06's shift. Tauc's line is fitted where α is 30,000 to 200,000 per cm, and no gap is given where it ends well below the cells' lowest transitions. The index is at 633 nm, from ε∞ in a finite field, with that spectrum's dispersion.", "check_against_measurements": {"summary": "Against measurements on dense films and bulk glasses of oxides and oxynitrides, this method's mean error, and its root-mean-square error in a change, were: density 1% low and 5% (45 cases); Young's modulus 18% low and 21% (29 cases); index 1% high and 3% (34 cases); dielectric constant κ 3% low and 37% (76 cases); Tauc gap 13% low and 23% (31 cases, and 1 with no value). Over amorphous materials of all sorts, they were 1% high and 2% for 50 bond lengths, and 1% high and 13% for 53 coordination numbers. No formation energy or thermal conductivity was compared.", "properties": {"density": {"bar": "met", "least_change_taken_as_resolved": "12%"}, "Young's modulus": {"bar": "missed, with an error in a change of 21% (23% among films), against a bar of 11% and 64% for predicting no change", "least_change_taken_as_resolved": "26%"}, "refractive index": {"bar": "missed, with an error in a change of 4.1% among films, against a bar of 3.5% and 19% for predicting no change", "least_change_taken_as_resolved": "7%"}, "dielectric constant κ": {"bar": "missed, with an error in a change of 37% (45% among films), against a bar of 15% and 90% for predicting no change", "least_change_taken_as_resolved": "57%"}, "Tauc gap": {"bar": "missed, with an error in a change of 23%, against a bar of 9% and 39% for predicting no change", "least_change_taken_as_resolved": "26%"}, "mean bond length": {"bar": "missed, with an error in a change of 2.7% among films, against a bar of 2% and 22% for predicting no change", "least_change_taken_as_resolved": "4%"}, "mean coordination number": {"bar": "missed, with an error in a change of 13% (15% among films), against a bar of 10% and 69% for predicting no change", "least_change_taken_as_resolved": "17%"}}}, "atoms_in_the_cell": {"Al": 3, "Ca": 13, "N": 5, "O": 58, "Si": 24}, "density_g_per_cm3": 2.675, "youngs_modulus_gpa": 67.876, "mean_coordination": 4.7, "mean_bond_length_angstrom": 1.974, "formation_energy_ev_per_atom": -2.981, "static_dielectric_constant": 7.235, "refractive_index": 1.62, "tauc_gap_ev": 5.965, "bulk_modulus_gpa": 47.71, "shear_modulus_gpa": 26.873, "electronic_dielectric_constant": 2.582, "hse06_gap_between_levels_at_gamma_ev": 4.54, "failures": [], "structure_from_the_learned_potential": {"cubic_cell_side_angstrom": 11.248, "positions_angstrom": {"Al": [[0.518, 6.508, 1.851], [4.662, 5.787, 2.543], [9.827, 1.831, 11.023]], "Ca": [[9.276, 3.065, 6.048], [4.583, 6.578, 9.777], [0.56, 6.482, 9.787], [6.052, 9.561, 6.044], [1.921, 4.448, 7.068], [0.307, 7.524, 5.354], [8.102, 7.206, 7.783], [2.48, 0.266, 0.404], [2.522, 9.317, 8.658], [6.659, 3.574, 9.359], [10.316, 9.491, 10.949], [8.559, 6.855, 3.383], [8.359, 3.278, 2.637]], "N": [[5.911, 11.242, 4.458], [8.252, 10.15, 0.419], [0.292, 2.491, 0.151], [10.047, 9.024, 6.55], [2.393, 3.706, 9.734]], "O": [[0.311, 10.287, 8.475], [8.83, 4.317, 7.884], [2.325, 8.549, 4.85], [2.135, 6.273, 5.822], [3.955, 9.163, 3.028], [10.072, 0.601, 7.074], [8.781, 5.19, 1.54], [4.546, 2.194, 5.13], [2.869, 2.577, 7.064], [5.735, 5.261, 5.759], [3.361, 6.286, 3.558], [10.636, 10.906, 4.626], [4.643, 8.771, 8.448], [4.813, 0.787, 7.401], [5.818, 10.933, 9.533], [1.709, 7.724, 1.587], [7.329, 7.447, 5.445], [11.237, 6.013, 3.474], [10.514, 8.529, 3.445], [8.174, 10.806, 5.622], [4.122, 1.387, 2.738], [3.864, 5.517, 7.795], [0.069, 4.061, 5.433], [3.276, 11.071, 4.682], [9.039, 5.705, 10.129], [8.863, 1.467, 1.184], [10.413, 10.723, 1.888], [3.174, 0.093, 9.522], [6.133, 9.093, 1.677], [4.576, 4.065, 2.314], [11.127, 4.298, 9.294], [4.861, 2.13, 9.614], [6.373, 8.469, 10.385], [2.479, 7.499, 10.265], [0.498, 1.856, 8.73], [6.39, 5.685, 8.327], [8.117, 11.003, 3.052], [0.897, 7.818, 7.807], [6.171, 6.266, 3.408], [10.537, 7.024, 0.6], [0.938, 5.005, 1.041], [10.828, 3.471, 2.747], [8.021, 1.977, 4.478], [1.281, 9.682, 11.034], [8.883, 3.078, 10.189], [4.944, 4.455, 10.548], [9.972, 0.464, 9.904], [5.466, 3.367, 7.35], [7.169, 9.194, 7.978], [4.697, 7.586, 5.363], [1.402, 10.226, 3.031], [4.597, 7.011, 1.267], [8.006, 7.461, 0.788], [3.65, 9.321, 0.554], [10.01, 8.129, 9.169], [2.048, 2.956, 2.339], [9.11, 4.719, 4.288], [3.651, 2.359, 0.489]], "Si": [[4.529, 0.835, 4.248], [3.65, 2.794, 2.066], [2.231, 8.48, 0.278], [3.867, 3.279, 10.361], [6.007, 9.378, 9.054], [8.795, 11.129, 1.627], [3.16, 7.065, 4.93], [6.018, 6.637, 4.987], [7.221, 8.885, 0.486], [2.729, 9.79, 3.872], [11.008, 10.041, 3.272], [7.49, 0.453, 4.386], [9.073, 6.28, 0.437], [0.723, 3.482, 1.534], [4.612, 8.583, 1.67], [10.722, 4.556, 4.038], [10.841, 0.522, 8.531], [4.591, 0.63, 9.025], [0.919, 3.025, 9.852], [9.746, 10.567, 5.977], [5.288, 5.037, 7.308], [10.872, 8.804, 7.972], [9.478, 4.319, 9.324], [4.352, 2.252, 6.738]]}}, "structure_relaxed_by_dft": {"cubic_cell_side_angstrom": 11.217, "positions_angstrom": {"Al": [[0.529, 6.488, 1.853], [4.637, 5.758, 2.52], [9.777, 1.847, 10.973]], "Ca": [[9.197, 3.079, 6.022], [4.583, 6.562, 9.736], [0.594, 6.472, 9.765], [6.047, 9.511, 6.051], [1.903, 4.41, 7.044], [0.275, 7.483, 5.345], [8.133, 7.164, 7.734], [2.456, 0.269, 0.435], [2.524, 9.302, 8.639], [6.643, 3.598, 9.381], [10.283, 9.458, 10.923], [8.532, 6.866, 3.353], [8.266, 3.284, 2.646]], "N": [[5.882, 11.161, 4.431], [8.221, 10.123, 0.419], [0.278, 2.499, 0.147], [10.026, 8.991, 6.53], [2.389, 3.723, 9.692]], "O": [[0.32, 10.263, 8.452], [8.862, 4.443, 7.794], [2.292, 8.515, 4.842], [2.093, 6.238, 5.807], [3.939, 9.119, 3.041], [10.033, 0.594, 7.052], [8.758, 5.147, 1.515], [4.571, 2.174, 5.116], [2.891, 2.553, 7.057], [5.777, 5.228, 5.737], [3.34, 6.256, 3.544], [10.604, 10.885, 4.605], [4.652, 8.778, 8.394], [4.831, 0.769, 7.395], [5.826, 10.905, 9.539], [1.715, 7.707, 1.59], [7.305, 7.448, 5.408], [11.196, 5.991, 3.465], [10.463, 8.514, 3.409], [8.142, 10.76, 5.612], [4.095, 1.35, 2.723], [3.869, 5.484, 7.744], [0.039, 4.034, 5.429], [3.241, 11.039, 4.678], [9.005, 5.707, 10.088], [8.809, 1.497, 1.167], [10.388, 10.735, 1.864], [3.179, 0.096, 9.529], [6.123, 9.049, 1.71], [4.553, 4.032, 2.325], [11.113, 4.313, 9.256], [4.857, 2.142, 9.599], [6.335, 8.436, 10.378], [2.505, 7.497, 10.232], [0.498, 1.862, 8.699], [6.387, 5.67, 8.316], [8.113, 10.97, 3.047], [0.913, 7.792, 7.798], [6.142, 6.252, 3.379], [10.519, 6.993, 0.603], [0.963, 4.985, 1.061], [10.768, 3.451, 2.74], [7.963, 1.964, 4.471], [1.278, 9.663, 11.002], [8.873, 3.078, 10.064], [4.932, 4.458, 10.552], [9.934, 0.466, 9.874], [5.497, 3.341, 7.335], [7.189, 9.154, 7.974], [4.668, 7.535, 5.365], [1.395, 10.2, 3.0], [4.569, 6.987, 1.25], [7.991, 7.436, 0.802], [3.647, 9.32, 0.571], [9.991, 8.099, 9.152], [2.017, 2.912, 2.362], [9.059, 4.715, 4.275], [3.608, 2.357, 0.488]], "Si": [[4.511, 0.809, 4.238], [3.617, 2.768, 2.073], [2.237, 8.467, 0.284], [3.851, 3.284, 10.337], [6.017, 9.354, 9.041], [8.759, 11.123, 1.611], [3.128, 7.028, 4.922], [6.001, 6.615, 4.96], [7.199, 8.856, 0.504], [2.705, 9.755, 3.865], [10.967, 10.03, 3.243], [7.453, 0.429, 4.375], [9.053, 6.258, 0.43], [0.707, 3.461, 1.537], [4.599, 8.554, 1.679], [10.674, 4.535, 4.027], [10.812, 0.525, 8.505], [4.599, 0.631, 9.025], [0.921, 3.031, 9.824], [9.717, 10.529, 5.956], [5.305, 5.009, 7.281], [10.852, 8.778, 7.953], [9.469, 4.355, 9.252], [4.377, 2.233, 6.726]]}}, "run_times": ["melt and quench on the learned potential PET-MAD-S 1.6 (with VASP's single points, to correct its pressure), 6 runs (98 to 103 atoms): 7,583 to 10,697 s each on 4 vCPUs (AMD EPYC).", "r²SCAN+rVV10 relaxation in VASP, 6 runs (98 to 103 atoms): 364 to 1,083 s each on 16 vCPUs (AMD EPYC, Intel Xeon).", "r²SCAN response to a field in VASP, 4 runs (100 to 103 atoms): 941 to 2,026 s each on 16 vCPUs (AMD EPYC, Intel Xeon).", "r²SCAN+rVV10 force constants in VASP, 4 runs (100 to 103 atoms): 545 to 1,341 s each on 16 vCPUs (AMD EPYC, Intel Xeon).", "r²SCAN+rVV10 elastic constants in VASP, 6 runs (98 to 103 atoms): 744 to 2,451 s each on 16 vCPUs (AMD EPYC, Intel Xeon).", "HSE06 levels in VASP, 4 runs (100 to 103 atoms): 184 to 235 s each on 16 vCPUs (AMD EPYC, Intel Xeon).", "r²SCAN optical spectrum in VASP, 4 runs (100 to 103 atoms): 563 to 987 s each on 16 vCPUs (AMD EPYC)."]}